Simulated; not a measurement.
{"title": "Rh dissolved in Nb₂N", "series": ["Guests in Nb₂N, between the sites", "Guests in Nb₂N, on the N site", "Guests in Nb₂N, on the Nb site", "Rh in conducting nitrides, between the sites", "Rh in conducting nitrides, on a metal's site", "Rh in conducting nitrides, on a non-metal's site"], "method": "Plane-wave PAW DFT in our DFT code, in a neutral periodic cell of the ideal crystal, of fixed size, at 0 K, with no zero-point energy or spin–orbit coupling. The learned potential PET-OMat-S 1.0 proposed starting structures, and gives none of the values. r²SCAN relaxed them with quicker settings: a 2×2×2 k-mesh, a smearing of 0.2 eV, coarser grids, larger cores for a host's late metals, and plane waves that fade out around 390 eV. r²SCAN's energies are single points at those structures, on a 6×6×6 mesh (interpolated from a coarser one) with that cutoff at 510 eV and a search for lower electronic and magnetic states, and are extrapolated from a smearing of 0.1 eV to none. PBEsol, RPBE and optB86b-vdW gave single points on the coarse mesh, with spin only where r²SCAN has moments and with those structures stretched to each one's own lattice, and take r²SCAN's correction for the mesh.", "definitions": "A solution energy is that of putting one guest atom in the crystal, and is positive where that costs energy. The guest comes from face-centred cubic Rh. A removed host atom goes to a reservoir at either of two limits. Each is where the host meets that pure element (body-centred cubic Nb; N₂ gas) or, if that comes first, where the other element's vacancies cost nothing. Each method has its own limits, which are named as in r²SCAN. These are outer bounds, which ignore antisites, the host's other compounds and any that the guest would form. A relaxation volume is by how much the defect would swell the crystal at a fixed shape (which the bulk modulus also assumes), from the cell's pressure. The strain energy is roughly what that swelling would take off the solution energy, and hasn't been taken off. A route's highest saddle includes the making of any vacancy, and so is its activation energy in equilibrium, along its easiest direction. Routes and sites that aren't listed aren't compared, and may be lower.", "known_errors": "These solution energies haven't been checked against measurements. Interstitials' barriers in compounds haven't been checked against measurements. In compounds, activation energies were on average 51% off the measured ones, and 9 of 10 were too high. That misses our mark for the values. In tests, a final mesh 1.6 times as dense moved 9 solution energies by 0.03 eV on average (0.9% of their size, and 0.06 eV at most). Cells of twice the size moved 15 solution energies by 0.05 eV on average (1.4% of their size, and 0.19 eV at most). VASP in our DFT code's place moved 9 solution energies by 0.01 eV on average (0.3% of their size, and 0.03 eV at most).", "doubts": ["Some of these results are doubtful; see the notes after them."], "host": {"name": "Nb₂N", "structure": "ε-Fe₂N type, a hexagonal metal with half its octahedral holes filled", "space_group": "P-31m (162)", "r²SCAN lattice constants, Å": [5.304, 5.304, 4.977], "r²SCAN bulk modulus, GPa": 270, "supercell": "108 sites, at least 11.72 Å from their images", "formation energy, eV per atom": {"r²SCAN": -1.05, "PBEsol": -1.07, "RPBE": -0.81, "optB86b-vdW": -1.05}, "r²SCAN mean Bader charges, e": {"Nb": 0.89, "N": -1.78}, "r²SCAN chemical potentials, in eV from the pure elements'": {"Nb-rich": {"Nb": 0.0, "N": -3.15}, "N-rich": {"Nb": -1.58, "N": 0.0}}}, "sites": {"on the Nb site": {"solution energy, eV": {"against pure Nb": {"r²SCAN": 2.16, "PBEsol": 2.19, "RPBE": 2.01, "optB86b-vdW": 2.13}, "Nb-rich": {"r²SCAN": 2.16, "PBEsol": 2.19, "RPBE": 2.01, "optB86b-vdW": 2.13}, "N-rich": {"r²SCAN": 0.58, "PBEsol": 0.58, "RPBE": 0.79, "optB86b-vdW": 0.55}}, "agreement": "r²SCAN, PBEsol, RPBE and optB86b-vdW put its value against pure Nb from 2.01 to 2.19 eV, a spread of 8% of r²SCAN's value.", "in r²SCAN": {"guest's nearest atoms' distances, Å": {"N": [2.08, 2.33, 2.38]}, "guest's Bader charge, e": -0.46, "guest's Bader volume, Å³": 17.7, "guest's moment, μB": 0.0, "relaxation volume, Å³": -1.7, "those distances in the perfect crystal, Å": {"N": [2.16, 2.17, 2.17]}, "guest's distance from the site, Å": 0.15, "largest move of a host atom, Å": 0.1, "strain energy of the fixed cell, eV": 0.0, "atoms around the guest (x y z from it, Å)": "N -0.85 1.53 1.11; N -0.90 -1.59 -1.44; N 1.88 0.01 -1.45; Nb -1.72 -0.03 2.31; Nb 0.93 1.50 2.31; Nb 0.93 -1.56 2.37; Nb -2.57 1.51 -0.14; Nb -2.56 -1.53 -0.12; Nb 0.02 3.01 -0.14; Nb 2.65 1.47 -0.12; Nb 0.01 -3.04 -0.16; Nb 2.67 -1.51 -0.17; Nb -1.71 -0.05 -2.65; Nb 0.92 -1.55 -2.59; Nb 0.94 1.47 -2.65"}}, "on the N site": {"solution energy, eV": {"against pure N": {"r²SCAN": 6.5, "PBEsol": 6.82, "RPBE": 5.73, "optB86b-vdW": 6.63}, "Nb-rich": {"r²SCAN": 3.35, "PBEsol": 3.6, "RPBE": 3.29, "optB86b-vdW": 3.48}, "N-rich": {"r²SCAN": 6.5, "PBEsol": 6.82, "RPBE": 5.73, "optB86b-vdW": 6.63}}, "agreement": "r²SCAN, PBEsol, RPBE and optB86b-vdW put its value against pure N from 5.73 to 6.82 eV, a spread of 17% of r²SCAN's value.", "in r²SCAN": {"guest's nearest atoms' distances, Å": {"Nb": [2.31, 2.31, 2.31, 2.89, 2.89, 2.89]}, "guest's Bader charge, e": -1.59, "guest's Bader volume, Å³": 19.7, "guest's moment, μB": 0.0, "relaxation volume, Å³": 15.6, "those distances in the perfect crystal, Å": {"Nb": [2.16, 2.16, 2.16, 2.16, 2.16, 2.16]}, "guest's distance from the site, Å": 1.08, "largest move of a host atom, Å": 0.55, "strain energy of the fixed cell, eV": 0.14, "atoms around the guest (x y z from it, Å)": "Nb 1.16 2.00 -0.06; Nb -2.31 0.00 -0.06; Nb 1.16 -2.00 -0.06; Nb -0.89 1.54 2.28; Nb -0.89 -1.54 2.28; Nb 1.78 0.00 2.28; Nb -0.89 1.54 -2.62; Nb -0.89 -1.54 -2.62; Nb 1.78 0.00 -2.62; N -2.72 1.57 -1.42; N 0.00 3.14 -1.42; N -2.72 -1.57 -1.42; N 0.00 -3.14 -1.42; N 2.72 1.57 -1.42; N 2.72 -1.57 -1.42", "each Wyckoff site's energy over the lowest, with the quicker settings, eV": [["1a", 0.0], ["2d", 0.16]]}}, "added, as an interstitial": {"solution energy, eV": {"r²SCAN": 5.13, "PBEsol": 5.37, "RPBE": 5.14, "optB86b-vdW": 5.13}, "agreement": "r²SCAN, PBEsol, RPBE and optB86b-vdW put it from 5.13 to 5.37 eV, a spread of 5% of r²SCAN's value.", "in r²SCAN": {"form": "The guest lies off the sites, 2.17 Å from the nearest.", "guest's nearest atoms' distances, Å": {"Nb": [2.41, 2.41, 2.41, 2.41, 2.41, 2.41], "N": [2.62, 2.62, 3.07, 3.07, 3.07, 3.07, 3.07, 3.07]}, "guest's Bader charge, e": -1.08, "guest's Bader volume, Å³": 15.7, "guest's moment, μB": 0.0, "relaxation volume, Å³": 15.5, "atoms around the guest (x y z from it, Å)": "Nb -1.94 0.00 1.43; Nb 0.97 -1.68 1.43; Nb 0.97 1.68 1.43; Nb -0.97 -1.68 -1.44; Nb 1.94 0.00 -1.44; Nb -0.97 1.68 -1.44; N 0.00 0.00 2.62; N 0.00 0.00 -2.62; N 0.00 -3.07 0.00; N -2.66 -1.54 0.00; N 2.66 -1.54 0.00; N 2.66 1.54 0.00; N 0.00 3.07 0.00; N -2.66 1.54 0.00", "strain energy of the fixed cell, eV": 0.14}}}, "compared": {"Nb-rich": {"lowest of these sites": {"r²SCAN": "Nb site", "PBEsol": "Nb site", "RPBE": "Nb site", "optB86b-vdW": "Nb site"}, "each route's highest saddle over the guest on its lowest site, eV": {"as an interstitial": {"r²SCAN": 3.73, "PBEsol": 3.83, "RPBE": 3.8, "optB86b-vdW": 3.66}, "by Nb vacancies": {"r²SCAN": 5.43, "PBEsol": 5.72, "RPBE": 5.04, "optB86b-vdW": 5.55}}, "lowest of these routes": {"r²SCAN": "as an interstitial", "PBEsol": "as an interstitial", "RPBE": "as an interstitial", "optB86b-vdW": "as an interstitial"}}, "N-rich": {"lowest of these sites": {"r²SCAN": "Nb site", "PBEsol": "Nb site", "RPBE": "Nb site", "optB86b-vdW": "Nb site"}, "each route's highest saddle over the guest on its lowest site, eV": {"as an interstitial": {"r²SCAN": 5.31, "PBEsol": 5.43, "RPBE": 5.02, "optB86b-vdW": 5.24}, "by Nb vacancies": {"r²SCAN": 3.85, "PBEsol": 4.11, "RPBE": 3.82, "optB86b-vdW": 3.97}}, "lowest of these routes": {"r²SCAN": "by Nb vacancies", "PBEsol": "by Nb vacancies", "RPBE": "by Nb vacancies", "optB86b-vdW": "by Nb vacancies"}}}, "notes_on_the_results": {"doubts": ["With the quicker settings r²SCAN also found a structure 1.02 eV under the lowest interstitial, in which the defect has come apart or disordered the host. It isn't counted.", "The route as an interstitial has doubts, which its own record lists."]}, "run_times": ["r²SCAN relaxation of the perfect supercell, in our DFT code (108 atoms): 61 s on 16 vCPUs (AMD EPYC).", "r²SCAN single points at the full cutoff, on the fine mesh with a search for lower electronic states, and on the coarse mesh, in our DFT code (108 atoms): 679 s on 16 vCPUs (AMD EPYC).", "single points in PBEsol, RPBE, optB86b-vdW, in our DFT code (108 atoms): 146 s on 8 vCPUs (AMD EPYC).", "relaxations of a reference crystal or molecule in each functional, in our DFT code, 8 runs (1 to 9 atoms): 7 to 87 s each on 8 vCPUs (AMD EPYC).", "a search for single sites' forms with the learned potential PET-OMat-S 1.0, which only proposes structures, 2 runs (108 atoms): 88 to 273 s each on 4 vCPUs (AMD EPYC).", "r²SCAN relaxations of one site, in our DFT code, 2 runs (108 atoms): 373 to 1,043 s each on 8 vCPUs (AMD EPYC 9755).", "r²SCAN single points at the full cutoff, on the fine mesh with a search for lower electronic states, and on the coarse mesh, in our DFT code, 6 runs (108 to 109 atoms): 32 to 47 s each on one H100.", "single points in PBEsol, RPBE, optB86b-vdW, in our DFT code, 3 runs (108 to 109 atoms): 10 to 33 s each on one H100.", "a search for forms and paths with the learned potential PET-OMat-S 1.0, which only proposes structures (109 atoms): 565 s on 8 vCPUs (Intel Xeon).", "a stretch of the search for the lowest path, which is many r²SCAN relaxations and elastic bands, in our DFT code (109 atoms): 135 s on one H100."]}